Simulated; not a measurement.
{"formula": "Ca2AgWO6", "space_group": "P1", "property": "magnetic ground state among collinear orders", "method": {"name": "r²SCAN", "program": "dft", "known_error": "On insulators without a U in our tests, it told rightly whether a magnet has a net moment or is an antiferromagnet in 124 of 135, missed measured ordered moments by 0.4 μB on average, and gave an order to 9 of 22 that really have none. Its competing phases and elements may have used any of our builds. Put on one zero, their energies agreed within 0.13 meV per atom in nine of ten, but about one magnetic run in fifty ended in another state."}, "notes": ["The moments are spins alone, and a site's is that within a sphere whose radius is about 0.4 of its atom's shortest bond.", "A label such as O1 counts that element's sites, in the structure's order.", "The values with spin–orbit coupling rest on a further run, with no atom moved and the spins started along c. All the others leave it out."], "caution": "Some of these results are doubtful; see the notes after them.", "values": {"magnetic_order": "antiferromagnetic", "kind_of_order_is_decided_in_this_method": true, "net_moment_μB_per_formula_unit": 0.0, "site_moments_μB": {"Ag": [0.4, -0.4], "O1": [0.18, -0.18], "O2": [0.06, -0.06], "O5": [0.12, -0.12], "O6": [0.04, -0.04]}, "with_spin_orbit": {"sizes_of_spin_moments_μB": {"Ag": 0.4, "O": {"from": 0.01, "to": 0.18}}}, "without_it_on_the_same_k_points": {"sizes_of_spin_moments_μB": {"Ag": 0.4, "O": {"from": 0.01, "to": 0.18}}}, "list_of_orders": [{"order": "the ground state's order (spins opposed in none of the Ag–Ag pairs at 5.47 Å, all at 5.66 Å and all at 5.73 Å)", "energy_meV_per_magnetic_atom": -6.7}, {"order": "spins opposed in none of the Ag–Ag pairs at 5.47 Å, all at 5.66 Å and none at 5.73 Å", "energy_meV_per_magnetic_atom": -5.6}, {"order": "spins opposed in all of the Ag–Ag pairs at 5.47 Å, none at 5.66 Å and none at 5.73 Å", "energy_meV_per_magnetic_atom": -4.3}, {"order": "spins opposed in all of the Ag–Ag pairs at 5.47 Å, none at 5.66 Å and all at 5.73 Å", "energy_meV_per_magnetic_atom": -3.8}, {"order": "parallel spins", "energy_meV_per_magnetic_atom": 0}]}, "structure": {"cell": {"a": 5.46, "b": 5.65, "c": 5.755, "alpha": 118, "beta": 118.6, "gamma": 90.07}, "sites": [["Ag", "1a", 0, 0, 0], ["Ca", "1a", 0.2634, 0.822, 0.5456], ["Ca", "1a", 0.7697, 0.3271, 0.5391], ["W", "1a", 0.4893, 0.479, 0.9805], ["O", "1a", 0.1302, 0.196, 0.8239], ["O", "1a", 0.236, 0.6857, 0.8613], ["O", "1a", 0.3808, 0.2267, 0.556], ["O", "1a", 0.5707, 0.6442, 0.3855], ["O", "1a", 0.695, 0.2116, 0.0655], ["O", "1a", 0.8194, 0.6913, 0.0699]], "relaxed_in": "r²SCAN", "starting_structure": "a calculated one from the Materials Project"}, "ground_state": {"method": "r²SCAN", "program": "dft", "energy_above_hull_meV_per_atom": 101}, "notes_on_the_results": {"notes": ["By their coarse meshes of k-points, the list's energies can be several meV off.", "Another structure of this formula, one from the Materials Project in space group P2_1/c, lies 24 meV per atom below the crystal.", "Spins are parallel out to 5.46 Å, and opposed in all of the Ag–Ag pairs at 5.65 Å and in all at 5.73 Å. The spins form alternating (0 1 −1) layers, 4.7 Å apart.", "This is the lowest state found from nine collinear starts. The list's distances and energies, per Ag, are from rougher runs with fewer k-points, on the structure relaxed from parallel spins. With the two compared states relaxed and with the full k-points, this state lies 8.0 meV per Ag below parallel spins. The list leaves out further states, from +1.7 up.", "Without a U, the gap in r²SCAN of a compound with moments on an open d shell can be several times too narrow."]}}